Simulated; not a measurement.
{"formula": "K3LuSi2O7", "space_group": "P6_3/mmc", "property": "relaxed structure and formation energy", "method": {"name": "r²SCAN", "program": "dft", "known_error": "On oxides and halides in our tests, it missed measured formation enthalpies by 0.07 eV per atom and volumes by 1% on average. Its competing phases and elements may have used one too. Put on one zero, their energies agreed within 0.13 meV per atom in nine of ten, but about one magnetic run in fifty ended in another state."}, "notes": ["A learned potential took the relaxation's first steps, and DFT finished it. No distortion of lower symmetry was looked for, except any that an order of spins or orbitals brings, so the crystal may be unstable against one.", "The hull is built from a list of measured and predicted phases of these elements, in the same method. Most of those were relaxed by a learned potential and then loosely by DFT, which in a few left the potential's cell as it was.", "A label such as K1 counts that element's sites, in the structure's order.", "The formation energy is relative to bcc K, hcp Lu (ferromagnetic in r²SCAN, unlike the real metal; the moments lower that metal by about 25 meV per Lu atom), diamond Si and O₂ molecules.", "Our list of phases has no other structure of this formula, so none was compared.", "The gap in r²SCAN is typically 20 to 30% too narrow, by our tests."], "values": {"formation_energy_eV_per_atom": -2.935, "energy_above_hull_meV_per_atom": 0, "cohesive_energy_eV_per_atom": 5.71, "band_gap_eV": 4.19, "gap_is_direct": true, "least_direct_gap_eV": 4.19, "density_g_per_cm3": 3.86, "volume_Å3_per_atom": 15.25, "magnetic_order": "none", "dimensions_of_bonding": 3, "is_polar": false, "nearest_neighbours_Å": {"Si–O": 1.62, "Lu–O": 2.21, "K–O": 2.79}, "neighbours": {"K1": "9 O (6 at 2.79 and 3 at 3.30 Å)", "K2": "9 O (6 at 2.86 and 3 at 3.00 Å)", "Lu": "6 O at 2.21 Å [LuO₆ octahedron]", "Si": "4 O (3 at 1.62 and 1 at 1.65 Å) [SiO₄ tetrahedron]", "O1": "2 Si at 1.65 Å (180° apart) and 3 K at 3.30 Å", "O2": "1 Si at 1.62 Å, 1 Lu at 2.21 Å and 4 K (1 at 2.79, 2 at 2.86 and 1 at 3.00 Å)"}, "shortest_distances_of_other_pairs_Å": {"K–Si": 3.09, "Si–Si": 3.3, "K–Lu": 3.49, "Lu–Si": 3.78, "K–K": 4.0}, "lowest_mixture_of_other_formulas": [{"formula": "K2SiO3", "space_group": "Cmce", "share_of_atoms": 0.462, "formation_energy_eV_per_atom": -2.538, "structure_is_by_analogy": true}, {"formula": "K3LuSi3O9", "space_group": "Pmn2_1", "share_of_atoms": 0.41, "formation_energy_eV_per_atom": -2.95, "structure_is_from": "the Materials Project"}, {"formula": "Lu2O3", "space_group": "Ia-3", "share_of_atoms": 0.128, "formation_energy_eV_per_atom": -3.86, "structure_is_from": "the Materials Project"}], "energy_above_that_mixture_meV_per_atom": -59}, "measured": ["Measured at an unlisted temperature: a = 5.712 Å and c = 13.888 Å (Vidican et al., Journal of Solid State Chemistry 170, 203, 2003; COD 1536028). The relaxed volume is 1.0% larger. In the measured cell, the relaxed fractional coordinates put every atom within 0.05 Å of its measured place.", "Measured: volume 15.09 Å³/atom (diffraction)."], "structure": {"cell": {"a": 5.723, "c": 13.979}, "sites": [["K", "2b", 0, 0, 0.25], ["K", "4f", "1/3", "2/3", 0.5892], ["Lu", "2a", 0, 0, 0], ["Si", "4f", "1/3", "2/3", 0.1318], ["O", "2c", "1/3", "2/3", 0.25], ["O", "12k", 0.1781, 0.3562, 0.0952]], "relaxed_in": "r²SCAN", "before_relaxation": {"source": "a measured one from the Crystallography Open Database", "space_group": "P6_3/mmc", "cell": {"a": 5.712, "c": 13.888}, "sites": [["K", "2b", 0, 0, 0.25], ["K", "4f", "1/3", "2/3", 0.5922], ["Lu", "2a", 0, 0, 0], ["Si", "4f", "1/3", "2/3", 0.1317], ["O", "2c", "1/3", "2/3", 0.25], ["O", "12k", 0.1798, 0.3596, 0.0961]]}}, "notes_on_the_results": {"notes": ["Through its 6 O, Lu shares corners with 6 Si. Through its 4 O, Si shares corners with 3 Lu and 1 Si (Si–O–Si 180°). That count leaves out K.", "The K₂SiO₃ in the mixture lies 5 meV per atom below a measured form, which is in space group P2_1/c (COD 1530995).", "The relaxed crystal is itself among the listed phases, one from the Materials Project, and the Materials Project or the COD lists a sample in its space group.", "No moments survive from a start with parallel spins.", "The band gap is direct, at Γ."]}, "run_times": {"relaxation_and_ground_state": ["r²SCAN single point, 2 runs (26 atoms): 20 s (147 k-points) and 26 s (32 k-points, spin-polarised) on 4 vCPUs (AMD EPYC).", "r²SCAN relaxation (26 atoms, 32 k-points, 6 steps): 11 s on 16 vCPUs (AMD EPYC).", "r²SCAN single point with band energies (26 atoms, 32 k-points, bands at 40 k-points): 13 s on 16 vCPUs (AMD EPYC).", "r²SCAN single point with band energies (26 atoms, 32 k-points, bands at 3 k-points): 16 s on 4 vCPUs (AMD EPYC).", "Together these used 11 vCPU-minutes."]}}